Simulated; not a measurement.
{"formula": "ThN", "space_group": "Fm-3m", "property": "relaxed structure and ground state", "method": {"name": "optB86b-vdW", "program": "VASP 6.6.1", "in_general": "The crystal is relaxed with density functional theory in VASP, a plane-wave PAW code, using optB86b-vdW, a nonlocal van der Waals functional, with spin. DFT starts from a learned potential's guess (PET-MAD or PET-OMat) where that lies near the starting structure, and from the starting structure too where the guess goes far. A few collinear magnetic orders are tried wherever a moment survives, and the relaxation keeps the starting symmetry unless such an order lowers it. All this is at 0 K, for perfectly ordered crystals, without zero-point energy, spin–orbit coupling or a Hubbard U. VASP gives the energies, forces and stresses, and our own optimiser moves the atoms and the cell, with the stress corrected for the finite cutoff."}, "notes": ["Thorium has no stable isotope, so this crystal is radioactive."], "values": {"volume_Å3_per_atom": 17.13, "density_g_per_cm3": 11.93, "formation_energy_eV_per_atom": -1.746, "band_gap_eV": 0.0, "magnetic_order": "none"}, "structure": {"cell": {"a": 5.155}, "sites": [["Th", "4a", 0, 0, 0], ["N", "4b", 0.5, 0.5, 0.5]], "relaxed_in": "optB86b-vdW", "starting_structure": "a measured one from the Crystallography Open Database", "before_relaxation": {"space_group": "Fm-3m", "cell": {"a": 5.15}, "sites": [["Th", "4a", 0, 0, 0], ["N", "4b", 0.5, 0.5, 0.5]]}}, "measured": ["Measured at an unlisted temperature: a = 5.150 Å (Holleck and Smailos, Journal of Nuclear Materials 91, 237, 1980; COD 1538279). The relaxed volume is 0.3% larger."], "notes_on_the_results": {"notes": ["Relaxed ThN: space group Fm-3m, 2 atoms in the primitive cell, 17.13 Å³ per atom, 11.93 g/cm³", "Neighbours: Th has 6 N at 2.58 Å and 12 Th at 3.65 Å [ThN₆ octahedron]. N has 6 Th at 2.58 Å.", "Formation energy: −1.746 eV per atom, from fcc Th (space group Fm-3m) and N₂ molecules.", "Magnetism: no moments. No lower state came from starting with parallel spins. The first, coarse run had moments, which died in the relaxation.", "Band gap (optB86b-vdW): none, so it is a metal. The density of states at the Fermi level, averaged over about 0.1 eV, is 0.52 per eV per atom."]}, "run_times": {"this_calculation": ["VASP, optB86b-vdW single point, 3 runs (2 atoms, light settings): from 13 s (5×5×5 k-mesh, spin-polarised) to 21 s (11×11×11 k-mesh, spin-polarised) on 16 vCPUs (AMD EPYC), summing to 47 s.", "The learned potential PET-OMat, finite-difference Hessian to precondition DFT's relaxation, 3 runs (2 atoms): 8 to 10 s each on 4 vCPUs (Intel Xeon), summing to 27 s.", "VASP, optB86b-vdW relaxation, 3 runs (2 atoms, 3 steps): from 42 s (15×15×15 k-mesh) to 56 s (11×11×11 k-mesh, spin-polarised) on 16 vCPUs, summing to 2.6 min.", "VASP, optB86b-vdW single point with band energies (2 atoms, 11×11×11 k-mesh, bands at 132 k-points): 20 s on 16 vCPUs (Intel Xeon).", "Together these used 61 vCPU-minutes."]}}